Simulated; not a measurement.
{"formula": "Y2Zn16Ga", "space_group": "R3m", "property": "optical response and colour of a metal", "method": {"name": "r²SCAN", "program": "dft", "known_error": "In our tests on 21 metals, its reflectance near 633 nm missed the measured one by 4 percentage points in the median, but by 19 to 28 in copper, TiN and AuAl₂, and in an earlier test by 38 in VN."}, "notes": ["The spectrum is that of independent particles, without local fields or spin–orbit coupling. The free electrons' damping isn't calculated, but taken as 0.1 eV. The transitions between bands are smeared by 0.1 eV, and their lifetimes, which would smooth peaks and dips, are left out.", "A reflectance is a flat surface's at normal incidence, and the colour is that of its mirror reflection in daylight. They and ε are means over polarisations. The film is free-standing and has that mean ε, and the sunlight is AM1.5G. The sphere is far smaller than the wavelength, and a value for a range is a mean over photon energy. The dip is the lowest clear local minimum from 390 to 750 nm, and its place is only rough.", "The lowest plasmon is taken as the first energy at which ε₁ rises through zero with an ε₂ under 2, or under 5 if that zero is sharp. The strongest peak of energy loss can lie far higher. Over 8 eV ε₁ often grazes zero, so the plasmon can be many eV wide, and another zero could have counted. Its energy hasn't been tested against measurement."], "values": {"unscreened_plasma_energy_of_free_electrons_eV": 4.37, "least_unscreened_plasma_energy_over_polarisations_eV": 4.14, "polarisation_of_plasmon_and_onset": "along c", "lowest_plasmon_eV": 12.75, "interband_onset_eV": null, "reflectance_percent": {"450 nm": 69, "550 nm": 62, "633 nm": 60, "650 nm": 60}, "permittivity_at_633_nm": {"ε1": 2.7, "ε2": 33}, "dip_in_reflectance": {"wavelength_nm": 660, "reflectance_percent": 60}, "interband_ε2": {"0.5 eV": 60, "0.75 eV": 56, "1 eV": 52, "1.25 eV": 38, "1.5 eV": 33, "2 eV": 33, "3 eV": 22, "5 eV": 5.1}, "colour_CIELAB": {"L*": 83, "a*": 0, "b*": -6, "C*": 6}, "sunlight_absorbed_by_an_opaque_piece_percent": 35, "daylight_through_a_10_nm_film_percent": 11, "width_of_hyperbolic_range_eV": 0.0, "absorption_of_a_small_sphere_in_water_um2_per_um3": {"400 to 700 nm": 8.0, "700 to 1350 nm": 3.8}, "mean_interband_ε2_from_800_to_2500_nm": 47}, "structure": {"cell": {"a": 8.892, "c": 12.928}, "sites": [["Y", "3a", 0, 0, 0], ["Y", "3a", 0, 0, 0.3315], ["Zn", "3a", 0, 0, 0.5686], ["Zn", "9b", 0.1626, 0.8374, 0.1535], ["Zn", "9b", 0.1641, 0.8359, 0.4988], ["Zn", "9b", 0.1725, 0.8275, 0.8448], ["Zn", "18c", 0, 0.2996, 0.6654], ["Ga", "3a", 0, 0, 0.7658]], "relaxed_in": "r²SCAN", "starting_structure": "a calculated one from the Alexandria database"}, "ground_state": {"method": "r²SCAN", "program": "dft", "energy_above_hull_meV_per_atom": 4, "magnetic_order": "none"}, "notes_on_the_results": {"notes": ["The free electrons' plasma energy is 4.37 eV (4.1 across c and 4.8 along c). The plasmon is given for light polarised along c, where the crystal conducts best. That polarisation's ε₁ first rises through zero at 1.39 eV, but with an ε₂ of 26 that is too damped to count as a plasmon. The lowest zero that is sharp, or has little loss, is the plasmon at 12.75 eV.", "For light polarised along c, the ε₂ of the transitions between bands is already over 1 at 0.3 eV, the lowest energy that is looked at, so no onset is given. A clear window, in which it stays under 1 just above the plasmon, is looked for only where the plasmon lies under 5 eV.", "At 633 nm, depending on the polarisation, it reflects 61% across c and 57% along c, a contrast of 4 points.", "The absorption of a small sphere of it in water has no strong, clear peak between 0.5 and 5 eV, but rises to 60 μm² per μm³ by 5 eV. The sphere's plasmon needs ε₁ near −3.5 and a small ε₂.", "From 2.13 eV to 2.39 eV, ε₁ is negative for one polarisation and positive for another, and that is the widest of several such stretches. But to count as hyperbolic it has to be larger in size than ε₂ in both, and no such range is 0.05 eV wide. Within that stretch it comes nearest at 2.33 eV, where ε is −3.5 + 37i across c and 3.7 + 37i along c."]}, "run_times": {"this_property": ["r²SCAN single point with independent-particle optics (19 atoms, 200 k-points, 214 bands, k·p interpolation between the k-points): 4.1 min on 4 vCPUs (AMD EPYC)."]}}